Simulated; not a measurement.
{"formula": "Ga3AlSb4", "space_group": "P-43m", "property": "spin–orbit splittings at the band edges", "method": {"name": "r²SCAN with spin–orbit coupling", "program": "dft", "known_error": "In our tests on 11 semiconductors with no atom heavier than tellurium, r²SCAN's split-off energies were typically 5% under the measured ones (in Carrier and Wei, arXiv:cond-mat/0403409), while its gaps are usually too narrow, and its spin splittings have had only one test against measurement (Sakano et al., arXiv:1205.3005)."}, "notes": ["The bands, and so the gap, were made self-consistent with spin–orbit coupling, with no atom moved.", "Coordinates of k are in the reciprocal axes of the conventional cell.", "The remaining notes are on the crystal's structure and ground state.", "Without spin–orbit coupling, a narrow gap in r²SCAN+rVV10 of a compound of Sb, Te, Hg or Tl can be too wide as well as too narrow.", "With spin–orbit coupling a gap in r²SCAN+rVV10 is usually too narrow, so it needn't be nearer the real one than the gap without."], "values": {"r²SCAN_gap_without_the_coupling_eV": 0.75, "r²SCAN_gap_with_the_coupling_eV": 0.53, "valence_top_at": "Γ", "conduction_bottom_at": "near k = (0.5, 0.5, 0.49)", "valence_split_off_energy_eV": 0.69, "valence_spin_splitting_meV": 0, "conduction_split_off_energy_eV": 0.014, "conduction_spin_splitting_meV": 0}, "structure": {"cell": {"a": 6.119}, "sites": [["Ga", "3c", 0, 0.5, 0.5], ["Al", "1a", 0, 0, 0], ["Sb", "4e", 0.2507, 0.2507, 0.2507]], "relaxed_in": "r²SCAN+rVV10", "starting_structure": "an ordered model of a disordered alloy, made by putting other elements into a structure from the Materials Project or the Crystallography Open Database and relaxing it with the learned potential PET-OMat"}, "ground_state": {"method": "r²SCAN+rVV10", "program": "dft", "energy_above_hull_meV_per_atom": 2, "magnetic_order": "none"}, "notes_on_the_results": {"notes": ["Without the coupling, the valence edge at Γ is a threefold level. With it, the edge there is fourfold, counting spins, and a twofold level lies 690 meV lower, which is the split-off energy.", "Without the coupling, the conduction edge at R is a threefold level. With it, the edge there is fourfold, counting spins, and a twofold level lies 14 meV higher, which is the split-off energy.", "Spins at the valence edge: the band's two branches lie within 1 meV of each other. At Γ the level is fourfold, or nearly, so no one linear coefficient describes it.", "Spins at the conduction edge: the band's two branches lie within 1 meV of each other. The edge lies 0.011 Å⁻¹ from R, where time reversal makes them meet, and 1.2 meV lower than the band there. That is more than the splitting, so the edge has been moved by something else, and no linear coefficient describes it."]}, "run_times": {"this_property": ["r²SCAN single point, 2 runs (8 atoms): 6 s (54 k-points) and 10 s (256 k-points) on 4 vCPUs (AMD EPYC).", "r²SCAN single point with band energies, 2 runs (8 atoms, 5×5×5 k-mesh): 9 s (bands at 10 k-points) and 12 s (bands at 36 k-points) on 4 vCPUs (AMD EPYC).", "r²SCAN+SOC single point with band energies (8 atoms, 5×5×5 k-mesh, with a search for the band edges over many further k-points): 19 s on 16 vCPUs (AMD EPYC).", "Together these used 7.5 vCPU-minutes."]}}